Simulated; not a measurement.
{"formula": "SrCu3O4", "space_group": "Pm-3n", "property": "magnetic ordering temperature, exchange couplings and magnons", "method": {"name": "r²SCAN linear response, with a classical Monte Carlo", "program": "The DFT code and UppASD 6.0.2"}, "notes": ["These values belong to the calculated collinear order, which may well not be the real one, and another order would have others.", "The spins are turned slightly, with all the electrons free to relax, and the energy is mapped on E = −Σ J e·e over pairs of unit vectors, so a positive J favours parallel spins.", "The response leaves out the U with which the crystal was relaxed.", "The model leaves out anisotropy, which can hold a collinear order against a small gain.", "The Curie–Weiss temperature is much rougher than an ordering temperature, and can have the wrong sign where couplings compete.", "A coupling's neighbours are the number of such pairs that an atom of its first site has, on average.", "With the same couplings, quantum spins S would have mean-field and Curie–Weiss temperatures (S + 1)/S times as large as these classical ones.", "The remaining notes are on the crystal's structure and ground state.", "In our tests on ten oxides and oxychlorides of divalent Cu, the gap in r²SCAN with a U missed measured ones by 0.4 eV on average, and was from 1.0 too narrow to 0.4 too wide.", "r²SCAN+U can choose the wrong magnetic order, or give one to a crystal that really has none."], "caution": "Some of these results are doubtful; see the notes after them.", "values": {"neel_temperature_K": null, "mean_field_temperature_K": null, "curie_weiss_temperature_K": -250, "model_keeps_the_order": false, "magnon_bandwidth_meV": null, "mean_spins_with_what_they_induce_μB": {"Cu": 0.75}, "chief_couplings": [{"pair": "Cu–Cu", "distance_Å": 2.84, "neighbours": 0.667, "spins": "parallel", "J_meV": 6.6}, {"pair": "Cu–Cu", "distance_Å": 2.84, "neighbours": 1.33, "spins": "half opposed", "J_meV": -1.2}, {"pair": "Cu–Cu", "distance_Å": 3.48, "neighbours": 5.33, "spins": "half opposed", "J_meV": -9.3}, {"pair": "Cu–Cu", "distance_Å": 3.48, "neighbours": 2.67, "spins": "opposed", "J_meV": -4.5}, {"pair": "Cu–Cu", "distance_Å": 5.31, "neighbours": 16, "spins": "33% opposed", "J_meV": {"from": 0.1, "to": 2.3}}, {"pair": "Cu–Cu", "distance_Å": 5.68, "neighbours": 6, "spins": "67% opposed", "J_meV": {"from": -8.0, "to": -0.2}}, {"pair": "Cu–Cu", "distance_Å": 6.35, "neighbours": 8, "spins": "67% opposed", "J_meV": {"from": -2.0, "to": 1.8}}, {"pair": "Cu–Cu", "distance_Å": 7.78, "neighbours": 16, "spins": "33% opposed", "J_meV": {"from": -0.1, "to": 0.9}}]}, "structure": {"cell": {"a": 5.68}, "sites": [["Sr", "2a", 0, 0, 0], ["Cu", "6c", 0.25, 0, 0.5], ["O", "8e", 0.25, 0.25, 0.25]], "relaxed_in": "r²SCAN+U (U = 3 eV on Cu)", "starting_structure": "a calculated one from the Alexandria database"}, "ground_state": {"method": "r²SCAN+U", "program": "dft", "energy_above_hull_meV_per_atom": 68, "magnetic_order": "antiferromagnetic"}, "notes_on_the_results": {"notes": ["In this calculation it is an insulator, with a gap of 0.26 eV. That is judged on a k-mesh, between whose points so narrow a gap may close.", "All of one atom's couplings add up to: Cu +27.7 meV. In such a sum each counts as positive where it favours this order. The model fades them out between 7 and 14 Å, and each sum is of the faded ones, though the chief couplings are given whole. Pairs that the crystal's symmetry relates have different couplings in this order, which no Heisenberg model on a rigid lattice would give. One cause may be that the order strains the cell, so that the pairs' lengths differ from those listed by up to 0.05 Å. The couplings are therefore averaged, and then add up to: Cu +37.5 meV. In the model, parallel spins lie 51 meV per spin above this order, with the structure held.", "Cooled in UppASD, the model ends in a spiral or canted state, 3.5 meV per spin below this order. That gain is 15.7% of the cooled state's energy. In that state the Cu–Cu pairs at 3.48 Å that are parallel in this order have a mean cosine of −0.50, and the Cu–Cu pairs at 3.48 Å that are opposed in this order have a mean cosine of −0.50. That is for the averaged couplings. With those that were calculated, a small turn lowers this order's energy markedly, so a canted state or another order may lie lower.", "In a classical Monte Carlo (UppASD) the cooled state orders at 87 K, against 172 K in mean field. Since that state isn't the collinear order that was calculated, neither of its temperatures is given as a value. Couplings from small turns may not hold so far from the calculated order, so they suggest only that turning some spins would lower it.", "The response is on a k-mesh of 64 points, with a smearing of 0.05 eV.", "On Cu, r²SCAN's magnons are probably too high, as Sr₂CuO₂Cl₂'s are by nearly half.", "The remaining notes are on the crystal's structure and ground state.", "Another structure of this formula, one built by analogy in space group Cmmm, lies 44 meV per atom below the crystal.", "In its magnetic order, a distortion shifts atoms by up to 0.02 Å, which is averaged out in the structure that is given."]}, "run_times": {"this_property": ["r²SCAN single point (32 atoms, 48 k-points, spin-polarised, light settings): 30 s on 16 vCPUs (Intel Xeon).", "r²SCAN single point with exchange couplings (32 atoms, 64 k-points, spin-polarised): 5.2 min on 16 vCPUs (Intel Xeon).", "UppASD, classical Heisenberg Monte Carlo temperature scan with the model's ground state (12 spins and 2,376 couplings per cell, supercells of some thousands of spins): 5.2 min on 2 vCPUs (AMD EPYC).", "Together these used 1.7 vCPU-hours."]}}